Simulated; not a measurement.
{"formula": "CuAgAl2", "space_group": "Cmcm", "property": "relaxed structure and formation energy", "method": {"name": "r²SCAN", "program": "dft", "known_error": "On alloys and other crystals with few anions or none in our tests, it missed measured formation enthalpies by 0.05 eV per atom and volumes by 1.5% on average. Its competing phases and elements may have used any of our builds. Put on one zero, their energies agreed within 0.13 meV per atom in nine of ten, but about one magnetic run in fifty ended in another state."}, "notes": ["A learned potential took the relaxation's first steps, and DFT finished it. No distortion of lower symmetry was looked for, except any that an order of spins or orbitals brings, so the crystal may be unstable against one.", "The hull is built from a list of measured and predicted phases of these elements, in the same method. Most of those were relaxed by a learned potential and then loosely by DFT, which in a few left the potential's cell as it was.", "In our tests the cohesive energies of 22 transition metals missed by 0.4 eV per atom on average, and a compound carries its elements' errors in proportion.", "The states at the Fermi level are averaged over about 0.1 eV.", "A label such as Al1 counts that element's sites, in the structure's order.", "The formation energy is relative to fcc Cu, fcc Ag and fcc Al.", "Our list of phases has no other structure of this formula, so none was compared."], "values": {"formation_energy_eV_per_atom": -0.077, "energy_above_hull_meV_per_atom": 91, "cohesive_energy_eV_per_atom": 3.56, "band_gap_eV": 0.0, "states_at_fermi_level_per_eV_per_atom": 0.27, "unenhanced_sommerfeld_coefficient_mJ_per_K2_per_mol_of_atoms": 0.64, "density_g_per_cm3": 6.29, "volume_Å3_per_atom": 14.87, "magnetic_order": "none", "dimensions_of_bonding": 3, "is_polar": false, "nearest_neighbours_Å": {"Cu–Al": 2.56, "Ag–Al": 2.76}, "neighbours": {"Cu": "8 Al (2 at 2.56, 4 at 2.57 and 2 at 2.58 Å) and 4 Cu (2 at 2.75 and 2 at 2.83 Å) [anticuboctahedron]", "Ag": "7 Al (4 at 2.76, 1 at 2.80 and 2 at 3.17 Å) and 6 Ag (2 at 2.83 and 4 at 3.08 Å)", "Al1": "6 Cu (2 at 2.56 and 4 at 2.57 Å), 4 Al (2 at 2.76 and 2 at 2.83 Å) and 2 Ag at 3.17 Å", "Al2": "2 Cu at 2.58 Å, 5 Ag (4 at 2.76 and 1 at 2.80 Å) and 4 Al (2 at 2.76 and 2 at 2.83 Å)"}, "shortest_distances_of_other_pairs_Å": {"Cu–Ag": 3.85}, "lowest_mixture_of_other_formulas": [{"formula": "CuAl2", "space_group": "Fm-3m", "share_of_atoms": 0.562, "formation_energy_eV_per_atom": -0.211, "structure_is_from": "the Materials Project"}, {"formula": "Ag4Al", "space_group": "P2_13", "share_of_atoms": 0.312, "formation_energy_eV_per_atom": -0.062, "structure_is_by_analogy": true}, {"formula": "CuAl", "space_group": "C2/m", "share_of_atoms": 0.125, "formation_energy_eV_per_atom": -0.238, "structure_is_from": "the Materials Project"}], "energy_above_that_mixture_meV_per_atom": 91}, "structure": {"cell": {"a": 2.832, "b": 19.863, "c": 4.23}, "sites": [["Cu", "4c", 0, 0.0442, 0.25], ["Ag", "4c", 0, 0.7936, 0.25], ["Al", "4c", 0, 0.4366, 0.25], ["Al", "4c", 0, 0.6529, 0.25]], "relaxed_in": "r²SCAN", "before_relaxation": {"source": "a calculated one from the Alexandria database", "space_group": "Cmcm", "cell": {"a": 2.852, "b": 19.652, "c": 4.376}, "sites": [["Cu", "4c", 0, 0.0438, 0.25], ["Ag", "4c", 0, 0.796, 0.25], ["Al", "4c", 0, 0.4354, 0.25], ["Al", "4c", 0, 0.6525, 0.25]]}}, "notes_on_the_results": {"notes": ["No lower state came from starting with parallel spins.", "Its electrons could fill whole bands, but these overlap the next by at least 1.82 eV."]}, "run_times": {"relaxation_and_ground_state": ["The learned potential PET-MAD, first guess at the structure, which DFT may not use (8 atoms): 12 s on 4 vCPUs (AMD EPYC).", "r²SCAN single point, 5 runs (8 atoms): from 21 s (405 k-points, light settings) to 41 s (800 k-points) on 4 vCPUs (Intel Xeon), summing to 2.4 min.", "r²SCAN relaxation, 2 runs (8 atoms, 8 steps): 13 s (405 k-points) and 14 s (800 k-points) on 16 vCPUs (Intel Xeon).", "r²SCAN single point with band energies (8 atoms, 450 k-points, bands at 373 k-points): 10 s on 16 vCPUs (Intel Xeon).", "Together these used 20 vCPU-minutes."]}}